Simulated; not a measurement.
{"formula": "La9ScMg2", "space_group": "P4/mmm", "property": "electric field gradients and quadrupole couplings", "method": {"name": "r²SCAN", "program": "dft", "known_error": "These runs use the DFT code's usual PAW data, as the ground state did."}, "notes": ["The gradients are for atoms at rest. Vzz is the tensor's principal value of largest size. A coupling is the size of eQVzz/h, for the isotope's tabulated quadrupole moment Q (Stone, IAEA, INDC(NDS)-0833, 2021). A site's number counts its element's sites in the structure's order.", "The gradients are those of the magnetic state, whose order, uneven filling of the orbitals or slight distortion can give a site a gradient or an asymmetry that the structure's symmetry forbids. Where it makes a site's atoms differ, the largest is given. An NQR line leaves out the hyperfine field of that order, which would split it."], "caution": "Some of these results are doubtful; see the notes after them.", "values": {"sites": {"La1": {"Vzz_1e21_V_per_m2": 9.23, "asymmetry": 0.0, "isotope": "139La", "quadrupole_coupling_size_MHz": 46.0, "highest_NQR_line_MHz": 9.85}, "La2": {"Vzz_1e21_V_per_m2": 10.3, "asymmetry": 0.14, "isotope": "139La", "quadrupole_coupling_size_MHz": 51.2, "highest_NQR_line_MHz": 11.0}, "La3": {"Vzz_1e21_V_per_m2": 9.74, "asymmetry": 0.0, "isotope": "139La", "quadrupole_coupling_size_MHz": 48.5, "highest_NQR_line_MHz": 10.4}, "La4": {"Vzz_1e21_V_per_m2": 8.24, "asymmetry": 0.06, "isotope": "139La", "quadrupole_coupling_size_MHz": 41.0, "highest_NQR_line_MHz": 8.79}, "Sc": {"Vzz_1e21_V_per_m2": -0.42, "asymmetry": 0.0, "Vzz_axis": "along c", "isotope": "45Sc", "quadrupole_coupling_size_MHz": 2.22, "highest_NQR_line_MHz": 0.476}, "Mg": {"Vzz_1e21_V_per_m2": 0.15, "asymmetry": 0.0, "isotope": "25Mg", "quadrupole_coupling_size_MHz": 0.735, "highest_NQR_line_MHz": 0.221}}}, "structure": {"cell": {"a": 5.131, "c": 15.445}, "sites": [["La", "1a", 0, 0, 0], ["La", "2e", 0, 0.5, 0.5], ["La", "2g", 0, 0, 0.3341], ["La", "4i", 0, 0.5, 0.1649], ["Sc", "1c", 0.5, 0.5, 0], ["Mg", "2h", 0.5, 0.5, 0.334]], "relaxed_in": "r²SCAN", "starting_structure": "a calculated one from the Alexandria database"}, "ground_state": {"method": "r²SCAN", "program": "dft", "energy_above_hull_meV_per_atom": null, "magnetic_order": "antiferromagnetic"}, "notes_on_the_results": {"notes": ["At Sc, a coarser mesh of k-points changes the gradient by 5%.", "At La1, La2, La3, La4 and Mg, a coarser mesh of k-points may change the gradient by up to a quarter, or by 0.04 × 10²¹ V/m² where it is small.", "The remaining notes are on the crystal's structure and ground state.", "DFT often gives a metal weak moments that the real one lacks, so this one's may not be real.", "We don't give the energy above the hull, which is in doubt."]}, "run_times": {"this_property": ["r²SCAN single point with electric field gradients (24 atoms, 324 k-points, spin-polarised): 4.3 min on 16 vCPUs (Intel Xeon).", "r²SCAN single point with electric field gradients on a coarser k-mesh as a check (24 atoms, 128 k-points, spin-polarised): 6.5 min on 16 vCPUs (Intel Xeon).", "Together these used 2.9 vCPU-hours."]}}